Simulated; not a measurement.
{"formula": "MnGa2S4", "space_group": "P-42m", "property": "effective masses", "method": {"name": "r²SCAN without spin–orbit coupling or phonons, as the bare bands' conductivity masses, averaged over each edge's carriers at 300 K", "program": "The DFT code and BoltzTraP2 26.3.1", "known_error": "We have no test on magnets, whose masses depend strongly on the functional."}, "notes": ["A carrier's mass is the harmonic mean over directions.", "The distance to the next band is the least at one k-point, among the states within 0.1 eV of the edge.", "The moments are held in their order, which a real crystal may have lost at 300 K. Another order, even of nearly the same energy, can halve or double a heavy mass.", "The remaining notes are on the crystal's structure and ground state.", "r²SCAN can choose the wrong magnetic order, or give one to a crystal that really has none."], "caution": "The crystal's structure or ground state is in some doubt; see the notes after the results.", "values": {"electron_mass_mₑ": 0.33, "electron_masses_by_direction_mₑ": {"in the ab plane": 0.3, "along c": 0.4}, "electron_density_of_states_mass_mₑ": 0.32, "effective_density_of_conduction_states_at_300_K_per_cm3": 4.5e+18, "distance_to_the_next_conduction_band_of_its_spin_eV": 0.08, "hole_mass_mₑ": 1.0, "hole_masses_by_direction_mₑ": {"in the ab plane": 0.81, "along c": 2.2}, "hole_density_of_states_mass_mₑ": 3.7, "effective_density_of_valence_states_at_300_K_per_cm3": 1.8e+20, "distance_to_the_next_valence_band_of_its_spin_eV": 0.0}, "structure": {"cell": {"a": 5.189, "c": 5.627}, "sites": [["Mn", "1a", 0, 0, 0], ["Ga", "2f", 0.5, 0, 0.5], ["S", "4n", 0.2627, 0.2627, 0.2559]], "relaxed_in": "r²SCAN", "starting_structure": "a calculated one from the Alexandria database"}, "ground_state": {"method": "r²SCAN", "program": "dft", "energy_above_hull_meV_per_atom": 10, "magnetic_order": "antiferromagnetic"}, "notes_on_the_results": {"notes": ["The magnetic cell is twice as large as the crystal's primitive cell. That folds the bands, so the next band can be the same one, brought from another wavevector.", "The remaining notes are on the crystal's structure and ground state.", "The crystal lies 10 meV per atom above another structure of this formula, one from the Materials Project in space group I-4.", "Without a U, the gap in r²SCAN of a compound with moments on an open d shell can be several times too narrow."]}, "run_times": {"this_property": ["r²SCAN single point with band energies, 6 runs (14 atoms, 128 k-points, spin-polarised): from 12 s (bands at 27 k-points) to 64 s (bands at 320 k-points) on 16 vCPUs (AMD EPYC), summing to 3.9 min.", "BoltzTraP2, band interpolation and Boltzmann transport (14 atoms, 8 bands, 615 irreducible k-points): 12 s on 4 vCPUs (AMD EPYC).", "Together these used 63 vCPU-minutes."]}}